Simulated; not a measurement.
{"formula": "AgZn2InS4", "space_group": "I-42m", "property": "point defect", "of": {"defect": "In on Zn's site"}, "method": {"name": "HSE06 supercell at one k-point, with the atoms held where r²SCAN left them after a search in PBEsol, and corrected for its size", "program": "VASP 6.6.1, with our DFT code for the band gap and the permittivities, and pydefect 0.10.1 for the correction"}, "notes": ["Charges from +1 to −3 were calculated, in a supercell of 48 atoms whose images lie 10.5 Å apart. There, at one mean-value k-point, away from Γ, VASP relaxed 18 defect structures with PBEsol, and then, with r²SCAN, the best at each charge that the defect held. A relaxation stops, often at its first step in the second functional, once it is predicted to gain under 4 meV more in the first or 8 meV in the second, and that gain is counted. One that runs out of steps may have up to 50 meV left. The size correction (after Kumagai and Oba) uses a static permittivity of 9.1 to 9.3 by axis.", "Only the nearest neighbours are listed, so longer bonds may be left out.", "A shallow level's depth isn't the hybrid's own, since the model takes its mass and permittivity from the study in r²SCAN.", "The remaining notes are on the crystal's structure and ground state.", "r²SCAN puts Cu's and Ag's filled d levels too high, so such a compound's gap is typically 0.6 to 1.1 eV too narrow, and can close."], "structure": {"cell": {"a": 5.588, "c": 11.236}, "sites": [["Ag", "2a", 0, 0, 0], ["Zn", "4d", 0, 0.5, 0.25], ["In", "2b", 0, 0, 0.5], ["S", "8i", 0.2455, 0.2455, 0.3637]], "relaxed_in": "r²SCAN", "starting_structure": "a calculated one, made by putting other elements into a structure from the Materials Project or the Crystallography Open Database and relaxing it with the learned potential PET-OMat"}, "values": {"host_band_gap_eV": 2.18, "stable_charges": [1, 0], "transition_levels": [{"charges": "+1/0", "above_valence_band_eV": 2.15, "below_conduction_band_eV": 0.03, "kind": "shallow donor"}]}, "ground_state": {"method": "r²SCAN", "program": "our DFT code", "energy_above_hull_meV_per_atom": 18, "magnetic_order": "none"}, "notes_on_the_results": {"notes": ["VASP then ran HSE06 on four of the defect's structures and on the perfect cell, with the atoms held. Those are the states that were stable in r²SCAN or might become so, and the hybrid hasn't tested any other charge. The valence-band top is the perfect cell's highest level, moved by r²SCAN's step from its k-point to the true top, and the gap of 2.2 eV is HSE06's by our DFT code.", "As the Fermi level rises through the gap, the defect's charge goes from +1 to 0. (+1/0) is shallow: no deeper state of its electron was found, and a hydrogen-like model with a calculated band mass of 0.18 free-electron masses binds it by roughly 0.03 eV. No negative state was found to be stable in the gap (though the crossing (+1/−1) lies only 0.30 eV inside the conduction band).", "Counting from the valence-band top, the study from r²SCAN's energies, in the same gap, has (+1/0) shallow, about 0.03 eV from the conduction-band bottom by a hydrogen-like model.", "At a charge of +1, it has 4 S at 2.46 Å, where Zn had 4 S at 2.35 Å."], "on_the_method": {"known_error": "This sort of defect wasn't checked systematically, but donors' levels deeper than 0.1 eV were 0.3 eV from measured ones on average, and anion vacancies' 0.5 eV."}}, "run_times": {"this_property": ["Our DFT code, r²SCAN single point (8 atoms, 75 k-points): 9 s on 4 vCPUs (AMD EPYC).", "Our DFT code, HSE06 single point (8 atoms, 75 k-points): 25 s on 16 vCPUs (AMD EPYC).", "Our DFT code, r²SCAN single point with band energies (8 atoms, 147 k-points, bands at 4 k-points): 10 s on 4 vCPUs (AMD EPYC).", "Our DFT code, r²SCAN DFPT Γ-point phonons, permittivity and Born charges with their ground state (8 atoms, 5×5×5 k-mesh, 7×7×7 k-mesh for the density and further k-points of its own for the field's response): 28 s on 16 vCPUs (AMD EPYC).", "pydefect, finite-size charge corrections, 26 runs: 2 to 3 s each on 4 vCPUs, summing to 63 s.", "Its runs, timed or not, include those on the perfect crystal, and the semilocal search for the defect's structures."]}}